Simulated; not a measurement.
{"formula": "CsAgHgSe2", "space_group": "Cmme", "property": "orbital make-up of the electronic states", "method": {"name": "r²SCAN+rVV10, with Löwdin's projections of the states", "program": "our DFT code", "known_error": "In our tests on 61 crystals, our DFT code and VASP agreed within 0.05 eV on a centre and 1 point on a share nine times in ten, but another choice of orbitals often changes a share by 10 to 60% of itself, and typically moves a centre by 0.1 eV, or by 0.3 for an early metal's d and 0.7 for a metal's p."}, "notes": ["Our DFT code projects the states on free atoms' orbitals, made orthogonal by Löwdin's method, and our own script averages over energy, so counts and shares are approximate.", "A shell's centre is the mean energy of the middle 80% of its filled states, over all its element's atoms, and its marks are the means around their 10% and 90% points. Its count includes its share of the bonds, so a formally empty shell has one too.", "Energies are from the valence-band top, and states are counted down to −12 eV, or −17 for Cs 5p, Hg 5d and Se 4p. A shell may have gaps between its marks, so its centre is a mean and needn't be a level. Weight in a distant band can pull a mark far out, and the centre too.", "The shares of the highest filled and the lowest empty state are means over any states that are degenerate with them. Those within 0.3 eV can differ, since a flatter band nearby can outweigh that state.", "The empty d shell of Cs isn't projected on, so the other atoms' shares take in part of that weight.", "These states are calculated without spin–orbit coupling, which would split Cs 5p, Hg 5d and Se 4p.", "The remaining notes are on the crystal's structure and ground state.", "r²SCAN+rVV10 puts Cu's and Ag's filled d levels too high, so such a compound's gap is typically 0.6 to 1.1 eV too narrow, and can close."], "caution": "Some of these results are doubtful; see the notes after them.", "structure": {"cell": {"a": 6.509, "b": 14.377, "c": 6.498}, "sites": [["Cs", "4g", 0, 0.25, 0.2388], ["Ag", "4c", 0, 0, 0], ["Hg", "4b", 0.25, 0, 0.5], ["Se", "8m", 0, 0.1159, 0.7194]], "relaxed_in": "r²SCAN+rVV10", "starting_structure": "a calculated one from the Alexandria database"}, "values": {"filled_shells": {"Cs 5p": {"electrons_per_atom": 6.0, "centre_eV": -8.51, "lower_mark_eV": -8.7, "upper_mark_eV": -8.3}, "Ag 4d": {"electrons_per_atom": 9.8, "centre_eV": -3.57, "lower_mark_eV": -4.5, "upper_mark_eV": -2.3}, "Hg 5d": {"electrons_per_atom": 10.0, "centre_eV": -6.57, "lower_mark_eV": -7.0, "upper_mark_eV": -5.6}, "Se 4p": {"electrons_per_atom": 5.0, "centre_eV": -2.06, "lower_mark_eV": -5.2, "upper_mark_eV": -0.6}}, "shares_within_0.3_eV_of_the_valence_band_top_percent": {"Se 4p": 67, "Ag 4d": 17, "Hg 5d": 4, "the rest": 12}, "shares_within_0.3_eV_of_the_conduction_band_bottom_percent": {"Se 4p": 31, "Ag 4d": 5, "the rest": 64}, "shares_of_the_highest_filled_state_percent": {"Se 4p": 67, "Ag 4d": 18, "Hg 5d": 4, "the rest": 11}, "shares_of_the_lowest_empty_state_percent": {"Se 4p": 25, "Ag 4d": 6, "the rest": 69}}, "ground_state": {"method": "r²SCAN+rVV10", "program": "our DFT code", "energy_above_hull_meV_per_atom": 33, "magnetic_order": "none"}, "notes_on_the_results": {"notes": ["The highest energy at which Cs 5p holds most of the states is −8.27 eV, and the next band begins 0.90 eV above that.", "The rest of the states lies in shells that aren't named, such as most elements' outer s, or in no orbital, as between the atoms. At the conduction-band bottom it is so large that the named shells are a poor description. Most metals' empty p shells aren't projected on, so their neighbours' counts and shares take in part of that weight."]}, "run_times": {"this_property": ["Our DFT code, r²SCAN+rVV10 single point with density of states (10 atoms, 100 k-points, 900-point k-mesh for the density of states): 48 s on 16 vCPUs (Intel Xeon)."]}}